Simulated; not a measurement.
{"formula": "Li3VO4·8H2O", "space_group": "Pc", "property": "orbital make-up of the electronic states", "method": {"name": "r²SCAN+rVV10, with Löwdin's projections of the states", "program": "our DFT code", "known_error": "In our tests on 61 crystals, our DFT code and VASP agreed within 0.05 eV on a centre and 1 point on a share nine times in ten, but another choice of orbitals often changes a share by 10 to 60% of itself, and typically moves a centre by 0.1 eV, or by 0.3 for an early metal's d and 0.7 for a metal's p."}, "notes": ["Our DFT code projects the states on free atoms' orbitals, made orthogonal by Löwdin's method, and our own script averages over energy, so counts and shares are approximate.", "A shell's centre is the mean energy of the middle 80% of its filled states, over all its element's atoms, and its marks are the means around their 10% and 90% points. Its count includes its share of the bonds, so a formally empty shell has one too.", "What a shell has below the lowest energy that is counted, as in the 2s bands of N, O and F, is left out, so its count can be short.", "Energies are from the valence-band top, and states are counted down to −12 eV. A shell may have gaps between its marks, so its centre is a mean and needn't be a level. Weight in a distant band can pull a mark far out, and the centre too.", "The shares of the highest filled and the lowest empty state are means over any states that are degenerate with them. Those within 0.3 eV can differ, since a flatter band nearby can outweigh that state.", "The rest of the states lies in shells that aren't named, such as most elements' outer s, or in no orbital, as between the atoms. Most metals' empty p shells aren't projected on, so their neighbours' counts and shares take in part of that weight.", "The remaining notes are on the crystal's structure and ground state.", "In a chromate or an alkali metal's vanadate, the gap in r²SCAN+rVV10 can be too wide, as four were by 15 to 23% in our tests."], "structure": {"cell": {"a": 7.258, "b": 6.451, "c": 12.794, "beta": 112.44}, "sites": [["Li", "2a", 0, 0.049, 0], ["Li", "2a", 0.3491, 0.1542, 0.245], ["Li", "2a", 0.4805, 0.3559, 0.4433], ["V", "2a", 0.8183, 0.4516, 0.681], ["O", "2a", 0.0376, 0.3172, 0.7367], ["O", "2a", 0.0799, 0.0545, 0.1635], ["O", "2a", 0.1856, 0.1802, 0.9461], ["O", "2a", 0.3153, 0.4299, 0.5246], ["O", "2a", 0.3724, 0.4539, 0.2859], ["O", "2a", 0.4507, 0.0636, 0.4051], ["O", "2a", 0.5297, 0.0683, 0.1801], ["O", "2a", 0.6355, 0.3424, 0.7191], ["O", "2a", 0.7383, 0.4512, 0.5364], ["O", "2a", 0.7519, 0.1989, 0.9327], ["O", "2a", 0.8589, 0.3004, 0.23], ["O", "2a", 0.9631, 0.2372, 0.4522], ["H", "2a", 0.0626, 0.0874, 0.6893], ["H", "2a", 0.1215, 0.2337, 0.8673], ["H", "2a", 0.1885, 0.3539, 0.5071], ["H", "2a", 0.2514, 0.303, 0.9896], ["H", "2a", 0.2505, 0.4593, 0.7644], ["H", "2a", 0.3594, 0.0181, 0.9298], ["H", "2a", 0.4091, 0.39, 0.6002], ["H", "2a", 0.4688, 0.4692, 0.763], ["H", "2a", 0.567, 0.0285, 0.9203], ["H", "2a", 0.5715, 0.0773, 0.6881], ["H", "2a", 0.6517, 0.15, 0.1946], ["H", "2a", 0.7168, 0.2483, 0.8542], ["H", "2a", 0.7455, 0.3255, 0.9757], ["H", "2a", 0.8764, 0.3191, 0.481], ["H", "2a", 0.9185, 0.2645, 0.3699], ["H", "2a", 0.9919, 0.1454, 0.1877]], "relaxed_in": "r²SCAN+rVV10", "starting_structure": "a calculated one from the Materials Project"}, "values": {"filled_shells": {"V 3d": {"electrons_per_atom": 2.9, "centre_eV": -2.28, "lower_mark_eV": -3.6, "upper_mark_eV": -1.9}, "O 2p": {"electrons_per_atom": 5.0, "centre_eV": -2.72, "lower_mark_eV": -6.8, "upper_mark_eV": -0.5}, "H 1s": {"electrons_per_atom": 0.4, "centre_eV": -6.34, "lower_mark_eV": -7.2, "upper_mark_eV": -3.8}}, "shares_within_0.3_eV_of_the_valence_band_top_percent": {"O 2p": 98, "H 1s": 1, "the rest": 1}, "shares_within_0.3_eV_of_the_conduction_band_bottom_percent": {"V 3d": 69, "O 2p": 25, "H 1s": 3, "the rest": 3}, "shares_of_the_highest_filled_state_percent": {"O 2p": 99, "the rest": 1}, "shares_of_the_lowest_empty_state_percent": {"V 3d": 68, "O 2p": 23, "H 1s": 4, "the rest": 5}}, "ground_state": {"method": "r²SCAN+rVV10", "program": "our DFT code", "energy_above_hull_meV_per_atom": 2, "magnetic_order": "none"}, "run_times": {"this_property": ["Our DFT code, r²SCAN+rVV10 single point with density of states (64 atoms, 48 k-points, 360-point k-mesh for the density of states): 5.4 min on 16 vCPUs (Intel Xeon)."]}}